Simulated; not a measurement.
{"formula": "CaCuAu4Ga2", "space_group": "R-3m", "property": "electric field gradients and quadrupole couplings", "method": {"name": "r²SCAN", "program": "dft", "known_error": "These runs use's own PAW data, which differ from the ground state's."}, "notes": ["The gradients are for atoms at rest. Vzz is the tensor's principal value of largest size. A coupling is the size of eQVzz/h, for the isotope's tabulated quadrupole moment Q (Stone, IAEA, INDC(NDS)-0833, 2021). A site's number counts its element's sites in the structure's order.", "Spin–orbit coupling is left out, which can move the gradients at and beside Au. In our tests it moved some heavy elements' by next to nothing, and Bi's in Bi₂Se₃ by over half."], "caution": "Some of these results are doubtful; see the notes after them.", "structure": {"cell": {"a": 4.396, "c": 26.577}, "sites": [["Ca", "3a", 0, 0, 0], ["Cu", "3b", 0, 0, 0.5], ["Au", "6c", 0, 0, 0.1373], ["Au", "6c", 0, 0, 0.4014], ["Ga", "6c", 0, 0, 0.2448]], "relaxed_in": "r²SCAN", "starting_structure": "a calculated one from the Alexandria database"}, "values": {"sites": {"Ca": {"Vzz_1e21_V_per_m2": 0.29, "asymmetry": 0.0, "isotope": "43Ca", "quadrupole_coupling_size_MHz": 0.29, "highest_NQR_line_MHz": 0.062}, "Cu": {"Vzz_1e21_V_per_m2": 0.73, "asymmetry": 0.0, "isotope": "63Cu", "quadrupole_coupling_size_MHz": 3.87, "highest_NQR_line_MHz": 1.93}, "Au1": {"Vzz_1e21_V_per_m2": 7.63, "asymmetry": 0.0, "Vzz_axis": "along c (towards a neighbouring Ga)", "isotope": "197Au", "quadrupole_coupling_size_MHz": 101, "highest_NQR_line_MHz": 50.5}, "Au2": {"Vzz_1e21_V_per_m2": 6.25, "asymmetry": 0.0, "Vzz_axis": "along c (towards a neighbouring Cu)", "isotope": "197Au", "quadrupole_coupling_size_MHz": 82.6, "highest_NQR_line_MHz": 41.3}, "Ga": {"Vzz_1e21_V_per_m2": 5.36, "asymmetry": 0.0, "isotope": "69Ga", "quadrupole_coupling_size_MHz": 22.2, "highest_NQR_line_MHz": 11.1}}}, "ground_state": {"method": "r²SCAN", "program": "dft", "energy_above_hull_meV_per_atom": 94, "magnetic_order": "none"}, "notes_on_the_results": {"notes": ["At Au2, a coarser mesh of k-points changes the gradient by 14%.", "By Löwdin's projections in the DFT code, Au1's d orbitals hold 9.69 electrons, and dxy + dx²−y² − (dxz + dyz)/2 − dz² is +0.01, with z along the axis of Vzz; Au2's d orbitals hold 9.64 electrons, and dxy + dx²−y² − (dxz + dyz)/2 − dz² is −0.07, with z along the axis of Vzz. These counts move charge from anions to cations, so they compare only between sites with like neighbours, and to about 0.03 electron. A positive imbalance makes Vzz more positive, but uneven p orbitals, which aren't counted, often outweigh it.", "The gradient at Au1 and Au2 is less sure than the known error says. Those of linear gold(I) were 11 to 38% too small, and those of square-planar gold(III) up to 1.9 mm/s off, most of all where the measured one is near zero.", "At Ca, Cu and Ga, a coarser mesh of k-points may change the gradient by up to a quarter, or by 0.04 × 10²¹ V/m² where it is small."]}, "run_times": {"this_property": ["r²SCAN single point with electric field gradients (8 atoms, 3,200 k-points): 3.0 min on 4 vCPUs (Intel Xeon).", "r²SCAN single point with electric field gradients on a coarser k-mesh as a check (8 atoms, 1,350 k-points): 22 s on 4 vCPUs (Intel Xeon).", "r²SCAN single point (8 atoms, 722 k-points): 34 s on 4 vCPUs (AMD EPYC).", "Together these used 16 vCPU-minutes."]}}